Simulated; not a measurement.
{"formula": "ErAl3(BO3)4", "space_group": "R32", "property": "Raman spectrum", "method": {"name": "harmonic modes at Γ, from force constants, Born charges and Raman tensors by perturbation theory in r²SCAN, with Placzek's formula for a powder's areas at 532 nm and 300 K, off resonance", "program": "Our DFT code, with our own scripts for the modes, their symmetries and their areas", "known_error": "In our tests on 40 insulators, half of 110 measured Raman lines were met within 1.4%, and nine in ten within 7%; the line of largest area was the one that is measured strongest in 8 of 10 crystals (whose spectra we took from memory), and no efficiency was set against a measured one."}, "notes": ["Strongest means of largest area. Widths aren't calculated, and a narrow line may stand taller.", "Only a few kinds of bond are examined in naming a mode's motion, so it may also stretch others.", "Our tests of these vibrations against measurement had no crystal with a partly filled 4f shell in the core.", "Stability away from Γ wasn't calculated.", "The remaining notes are on the crystal's structure and ground state.", "Er is calculated as trivalent, with its 4f electrons held in the core, so their moment and levels are left out. Its PAW file is pslibrary's, regenerated with an added f projector that was set by agreement with VASP.", "The gap in r²SCAN is usually too narrow, but the 4f levels that are left out, above all Pr's and Tb's, can really lie inside a wide gap, and make the real one narrower still."], "structure": {"cell": {"a": 9.269, "c": 7.2}, "sites": [["Er", "3a", 0, 0, 0], ["Al", "9d", 0.5556, 0, 0], ["B", "3b", 0, 0, 0.5], ["B", "9e", 0.4435, 0, 0.5], ["O", "9e", 0.5918, 0, 0.5], ["O", "9e", 0.8512, 0, 0.5], ["O", "18f", 0.0328, 0.2159, 0.1867]], "relaxed_in": "r²SCAN", "starting_structure": "a measured one from the Crystallography Open Database"}, "values": {"lines_allowed_by_symmetry": 26, "strongest_line_cm-1": 1023, "strongest_line_percent_of_area": 29, "strongest_line_efficiency_1e-9_per_cm_per_sr": 11, "total_efficiency_1e-9_per_cm_per_sr": 38, "lines": [{"frequency_cm-1": 104, "symmetry": "E", "area_percent_of_strongest": 5, "kinetic_energy_and_motion": "Er 56%, O 29%"}, {"frequency_cm-1": 231, "symmetry": "E", "area_percent_of_strongest": 5, "kinetic_energy_and_motion": "O 74%; shifts BO₃ groups"}, {"frequency_cm-1": 261, "symmetry": "E", "area_percent_of_strongest": 8, "kinetic_energy_and_motion": "O 73%, Al 17%"}, {"frequency_cm-1": 265, "symmetry": "A1", "area_percent_of_strongest": 3, "kinetic_energy_and_motion": "O 59%, Al 27%; shifts BO₃ groups"}, {"frequency_cm-1": 305, "symmetry": "E", "area_percent_of_strongest": 24, "kinetic_energy_and_motion": "O 65%, Al 24%"}, {"frequency_cm-1": 341, "symmetry": "E", "area_percent_of_strongest": 24, "kinetic_energy_and_motion": "O 87%; turns BO₃ groups"}, {"frequency_cm-1": 376, "symmetry": "E", "area_percent_of_strongest": 5, "kinetic_energy_and_motion": "O 74%, Al 22%; turns BO₃ groups"}, {"frequency_cm-1": 396, "symmetry": "A1", "area_percent_of_strongest": 2, "kinetic_energy_and_motion": "O 65%, Al 34%"}, {"frequency_cm-1": 397, "symmetry": "E", "area_percent_of_strongest": 41, "kinetic_energy_and_motion": "O 58%, Al 28%"}, {"frequency_cm-1": 423, "symmetry": "E", "area_percent_of_strongest": 3, "kinetic_energy_and_motion": "O 78%"}, {"frequency_cm-1": 487, "symmetry": "E", "area_percent_of_strongest": "<1", "kinetic_energy_and_motion": "O 50%, Al 38%; stretches Al–O"}, {"frequency_cm-1": 498, "symmetry": "E", "area_percent_of_strongest": 3, "kinetic_energy_and_motion": "Al 52%, O 45%; stretches Al–O"}, {"frequency_cm-1": 533, "symmetry": "E", "area_percent_of_strongest": 10, "kinetic_energy_and_motion": "O 59%, Al 38%; stretches Al–O"}, {"frequency_cm-1": 559, "symmetry": "A1", "area_percent_of_strongest": 7, "kinetic_energy_and_motion": "O 63%, Al 32%; stretches Al–O"}, {"frequency_cm-1": 613, "symmetry": "E", "area_percent_of_strongest": 12, "kinetic_energy_and_motion": "O 79%; bends BO₃ groups"}, {"frequency_cm-1": 674, "symmetry": "A1", "area_percent_of_strongest": 1, "kinetic_energy_and_motion": "O 88%; bends BO₃ groups"}, {"frequency_cm-1": 679, "symmetry": "E", "area_percent_of_strongest": 9, "kinetic_energy_and_motion": "O 78%, B 18%; bends BO₃ groups"}, {"frequency_cm-1": 709, "symmetry": "E", "area_percent_of_strongest": 4, "kinetic_energy_and_motion": "O 77%, B 19%; bends BO₃ groups"}, {"frequency_cm-1": 757, "symmetry": "E", "area_percent_of_strongest": 40, "kinetic_energy_and_motion": "O 50%, B 48%; bends BO₃ groups"}, {"frequency_cm-1": 975, "symmetry": "A1", "area_percent_of_strongest": 2, "kinetic_energy_and_motion": "O 100%; stretches B–O symmetrically"}, {"frequency_cm-1": 997, "symmetry": "E", "area_percent_of_strongest": "<1", "kinetic_energy_and_motion": "O 99%; stretches B–O symmetrically"}, {"frequency_cm-1": 1023, "symmetry": "A1", "area_percent_of_strongest": 100, "kinetic_energy_and_motion": "O 98%; stretches B–O symmetrically"}, {"frequency_cm-1": 1268, "symmetry": "E", "area_percent_of_strongest": "<1", "kinetic_energy_and_motion": "B 74%, O 25%; stretches B–O antisymmetrically"}, {"frequency_cm-1": 1302, "symmetry": "E", "area_percent_of_strongest": 1, "kinetic_energy_and_motion": "B 68%, O 31%; stretches B–O antisymmetrically"}, {"frequency_cm-1": 1314, "symmetry": "A1", "area_percent_of_strongest": 7, "kinetic_energy_and_motion": "B 71%, O 28%; stretches B–O antisymmetrically"}, {"frequency_cm-1": 1347, "symmetry": "E", "area_percent_of_strongest": 20, "kinetic_energy_and_motion": "B 72%, O 28%; stretches B–O antisymmetrically"}], "optical_modes_by_where_symmetry_allows_them": {"Raman": "7A1", "infrared": "12A2", "Raman and infrared": "19E"}, "mean_electronic_permittivity": 3.07}, "ground_state": {"method": "r²SCAN", "program": "our DFT code", "energy_above_hull_meV_per_atom": 0, "magnetic_order_without_4f_moments": "none"}, "notes_on_the_results": {"notes": ["In the vibration at 1023 cm⁻¹, with the largest move of an atom taken as 0.1 Å, the first-order changes of length include +0.06 to +0.12 Å for B–O (1.37 to 1.38 Å long) and −0.08 to −0.05 Å for Al–O (1.86 to 1.92 Å long, and changing most at 1.86).", "For the three strongest lines, the sites with at least 15% of the kinetic energy are: O3 (52%), O2 (24%) and O1 (22%) in the A1 line at 1023 cm⁻¹; O3 (49%) and Al (28%) in the E line at 397 cm⁻¹; B2 (47%) and O3 (39%) in the E line at 757 cm⁻¹. An element's sites are numbered in the structure's order.", "Polar modes are given at their transverse frequencies, with only the Raman area that is scattered within about 15 cm⁻¹ of those. Their longitudinal and oblique waves scatter at other frequencies, up to 1467 cm⁻¹, and are left out of the lines, the total and the shares."]}, "run_times": {"this_property": ["Our DFT code, r²SCAN DFPT Γ-point phonons, permittivity and Born charges with their ground state (20 atoms, 4×4×4 k-mesh): 4.9 min on 16 vCPUs (AMD EPYC).", "Our DFT code, r²SCAN DFPT Raman tensors and χ⁽²⁾ with their ground state (20 atoms, 3×3×3 k-mesh, 4×4×4 k-mesh for the field's response in a reduced basis): 6.1 min on 16 vCPUs (Intel Xeon).", "Together these used 2.9 vCPU-hours."]}}